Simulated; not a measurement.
{"formula": "TaCoSn", "space_group": "F-43m", "property": "point defect", "of": {"defect": "Sb on Sn's site"}, "method": {"name": "r²SCAN supercell at one k-point, searched from several starting structures in PBEsol, corrected for its size, and set against HSE06's band edges", "program": "VASP 6.6.1, with our DFT code for the band edges and the permittivity, and pydefect 0.10.1 for the correction"}, "notes": ["Charges from +1 to −1 were calculated, in a supercell of 48 atoms whose images lie 10.3 Å apart. There, at one mean-value k-point, away from Γ, VASP relaxed ten defect structures with PBEsol, and then, with r²SCAN, the best at each charge that the defect held. A relaxation stops, often at its first step in the second functional, once it is predicted to gain under 4 meV more in the first or 8 meV in the second, and that gain is counted. One that runs out of steps may have up to 50 meV left. The size correction (after Kumagai and Oba) uses a static permittivity of 29.", "Only the nearest neighbours are listed, so longer bonds may be left out. HSE06 may make the gap of a non-magnetic compound of Co far too wide, as it does pyrite's by over 1 eV, so levels may lie nearer one edge or both than is given. The edges' error also passes into the formation energies of charged states, and of those with a shallow or localised carrier.", "The remaining notes are on the crystal's structure and ground state.", "In an intermetallic compound, boride, carbide or silicide of a transition metal, the gap in r²SCAN can be too wide as well as too narrow."], "caution": "Some of these results are doubtful; see the notes after them.", "values": {"host_band_gap_eV": 1.52, "stable_charges": [1, 0], "further_charges_may_be_stable": true, "transition_levels": [{"charges": "+1/0", "above_valence_band_eV": 1.51, "below_conduction_band_eV": 0.02, "kind": "shallow donor"}], "formation_energy_with_fermi_level_at_valence_band_top_eV": {"+1": -1.28, "0": 0.23}, "formation_energy_with_fermi_level_in_mid_gap_eV": -0.52, "growth_for_these_energies": {"favours_the_defect": "most", "chemical_potentials_from_elements_at_0_K_eV": {"Sb": -0.43, "Sn": -0.28}, "in_equilibrium_with": ["solid Ta₂Co from the Materials Project", "solid Ta₇Sb from our own calculations", "solid Ta₄Co₅Sb₅ from OQMD"]}}, "structure": {"cell": {"a": 5.919}, "sites": [["Ta", "4a", 0, 0, 0], ["Co", "4c", 0.25, 0.25, 0.25], ["Sn", "4b", 0.5, 0.5, 0.5]], "relaxed_in": "r²SCAN", "starting_structure": "a calculated one from the Materials Cloud three-dimensional crystals database, as copied in the data set Massive Atomic Diversity"}, "ground_state": {"method": "r²SCAN", "program": "our DFT code", "energy_above_hull_meV_per_atom": 0, "magnetic_order": "none"}, "notes_on_the_results": {"notes": ["Aligned by the mean electrostatic potential, HSE06's valence-band top lies 0.41 eV below r²SCAN's, and its conduction-band bottom 0.09 eV below r²SCAN's, whose gap is 1.20 eV with the supercell's settings. These values leave out spin–orbit coupling, which narrows the ground state's gap by 0.02 eV. Unless it is said below, a deep level stays put while those edges move, so its depth changes by that edge's shift.", "The level (+1/0) is shallow: no deeper state of its electron was found by a search that began in PBEsol, and a hydrogen-like model with a calculated band mass of 1.2 free-electron masses binds it by roughly 0.019 eV.", "At a charge of +1, it has 4 Co at 2.53 Å and 6 Ta at 2.98 Å, where Sn had 4 Co at 2.56 Å and 6 Ta at 2.96 Å.", "This method can miss carriers that trap themselves on low-spin Co in its oxides, so it may miss one on Co here, and a shallow level may in truth be deep. At a charge of −1 the extra electrons spread widely from each of the search's usual starting structures that settled in PBEsol, whose conduction band lies too low. So four distorted starting structures were relaxed again at a k-point where that band lies 0.24 eV higher. None gave a settled structure with those electrons localised in the gap. A DX centre isn't ruled out.", "With the Fermi level less than 1.28 eV above the valence-band top its energy is below zero, so it would form until it had pushed the Fermi level back."], "on_the_method": {"known_error": "Twenty donors' levels were 0.15 eV from measured ones on average, but the seven deeper than 0.1 eV were 0.4 off and the worst 1.4; formation energies were 0.5 eV off for Schottky and Frenkel pairs, nearly all in halides, and a like calculation of neutral oxygen vacancies was 0.8 eV off."}}, "run_times": {"this_property": ["Our DFT code, r²SCAN single point (3 atoms, 6×6×6 k-mesh): 5 s on 4 vCPUs (Intel Xeon).", "Our DFT code, HSE06 single point with band energies (3 atoms, 7×7×7 k-mesh, bands at 4 k-points): 23 s on 16 vCPUs (Intel Xeon).", "Our DFT code, r²SCAN single point with band energies (3 atoms, 7×7×7 k-mesh, bands at 4 k-points): 5 s on 4 vCPUs (Intel Xeon).", "Our DFT code, r²SCAN DFPT Γ-point phonons, permittivity and Born charges with their ground state (3 atoms, 7×7×7 k-mesh, further k-points of its own for the field's response): 10 s on 4 vCPUs (Intel Xeon).", "pydefect, finite-size charge corrections, 9 runs: 2 to 3 s each on 4 vCPUs (AMD EPYC), summing to 19 s.", "Its runs, timed or not, include those on the perfect crystal, and any on an element, but not those behind its hull of competing phases."]}}